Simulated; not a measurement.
{"formula": "La4CoIr", "space_group": "Cmmm", "property": "Bader charges", "method": {"name": "r²SCAN, with Bader's analysis of the density", "program": "our DFT code", "known_error": "In our tests on over 100 crystals, our DFT code's and VASP's mean charges of an element differed by 0.01 e in the median, and by about 0.3 e at most, in perchlorates, where our DFT code's match a calculation with all the electrons."}, "notes": ["Sites are numbered by element in the order of the structure's list, and are given only where an element's atoms differ by 0.05 e or more.", "A Bader charge is not an oxidation state: in a salt it's usually smaller, and in an alloy it also counts how the atoms share the space.", "Our own script averages the atoms' charges, and gives any maximum of the density on a bond between two like atoms of a non-metal or metalloid to those atoms.", "Electrons between the atoms, as in an electride, count as an atom's unless the density has a maximum there.", "The values leave out spin–orbit coupling.", "The remaining notes are on the crystal's structure and ground state.", "r²SCAN puts the magnetic metals Cr, Fe and Co too low in energy beside many of their compounds, so one that has been made can seem unstable, most of all where that element is among its competing phases."], "structure": {"cell": {"a": 9.4, "b": 9.773, "c": 4.206}, "sites": [["La", "4g", 0.316, 0, 0], ["La", "4j", 0, 0.1947, 0.5], ["Co", "2c", 0.5, 0, 0.5], ["Ir", "2a", 0, 0, 0]], "relaxed_in": "r²SCAN", "starting_structure": "a calculated one from the Alexandria database"}, "values": {"mean_charges_e": {"La": 1.0, "Co": -1.81, "Ir": -2.2}, "charges_of_unlike_sites_e": {"La1": 0.92, "La2": 1.09}, "mean_basin_volumes_Å3": {"La": 31.2, "Co": 30.5, "Ir": 38.0}}, "ground_state": {"method": "r²SCAN", "program": "our DFT code", "energy_above_hull_meV_per_atom": 60, "magnetic_order": "none"}, "run_times": {"this_property": ["Our DFT code, r²SCAN single point with Bader charges (6 atoms, 480 k-points): 27 s on 4 vCPUs (AMD EPYC)."]}}